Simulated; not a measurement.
{"title": "On bare α-MoO₃(010), SOBr₂ hands one Br to one Mo atom, while the rest of it bonds to an O atom", "sort": "barrier of a ligand's transfer to an oxide", "process": "A model of a step in thermal atomic layer etching. Materials and reagents are varied systematically, so this pair needn't be a known or workable etch.", "equation": "O* + SOBr₂ → O–SOBr* + Br*", "notation": "A star marks what is bound to the surface. Each gas is the one written molecule, though some would condense or form dimers, as those of Al and Ga do strongly.", "surface": "bare α-MoO₃(010). The reacting atom is one of the top Mo atoms, chosen for its low coordination. It starts with 6 O as neighbours. Only paths that hand the ligand to that atom were searched.", "series": [{"series": "On oxides, SOBr₂ hands one Br to a metal atom, while the rest of it bonds to an O atom", "what_changes": "the surface", "here": "bare α-MoO₃(010)"}], "method": {"slab": "The slab was cut from the bulk crystal, with one double layer of octahedra, of which the lower Mo and two in three of their O are held. For this record DFT relaxed all but the 27 held atoms of the slab's 72 (Mo₁₈O₅₄), in a periodic cell of 11.04 by 11.71 Å at 90° (1.29 nm²) that is 22.5 Å high.", "dft": "Plane-wave PAW DFT, with a cutoff of 540 eV (around which the plane waves fade out), the Γ point alone, Gaussian smearing of 0.02 eV and a dipole correction. Each gas is one molecule in a box, at the same cutoff. Structures were converged on r²SCAN+rVV10's own forces, to 0.03 eV/Å unless a doubt says otherwise, by our optimiser, in which a learned potential only chooses the next point. Each energy is then a single point with a search for lower electronic states, magnetic ones included. The values in HSE06-D3(BJ), rev-vdW-DF2 and RPBE are such single points on r²SCAN+rVV10's structures, and not those methods' own minima or saddles. RPBE has no dispersion term, so can put a state that dispersion binds, as it does a large adsorbed molecule, far too high.", "search": "Paths were searched with the potential PET-MAD (PET-MAD-S 1.6, learned from r²SCAN without spin), with D3(BJ) added. From 16 choices of reacting atoms it relaxed 307 poses with the bonds half made, tried to climb from 50 of them to saddles, and drove the bonds from 20 other starts, and found 24 paths, repeats included. The choices were of these sorts: S goes to a terminal O of the same Mo atom; S goes to a bridging O of the same Mo atom; S goes to a terminal O that isn't bonded to that Mo atom; S goes to a bridging O that isn't bonded to that Mo atom. One of the lowest paths was then tried in DFT. Each saddle has a negative curvature in DFT, and was followed down on both sides. A lower path, or another reaction altogether, may exist. The chosen path began with the reagent's centre already on the anion, so DFT also sought the way there, by drawing that bond apart.", "zero_point_terms": "They are harmonic, from the vibrations of 13 atoms at and around the reacting bonds, with all the others held.", "warnings": "The optimiser's points go through the program's interface for dynamics, which can warn of a trajectory's energy whenever the search jumps to an unrelated structure. A real change of electronic state at a given structure shows against its single point, and is then listed as a doubt."}, "known_errors": ["This sort of step hasn't been checked against measurements on surfaces.", "A search with twice the effort and another seed led DFT to a highest saddle or a product over 0.1 eV lower in 8 of 28 repeated cases (by up to 1.19 eV), and to another sort of outcome in 3. On bare oxides alone, it found a lower one in 4 of 7. A finer k-mesh changed 14 cases' energies by 0.003 eV on average (0.4% of their mean size), and by at most 0.01.", "Molecules and crystals passed our check of the changes between like cases, against measured or tabulated enthalpies, which include the vibrations that these energies lack. r²SCAN+rVV10's mean errors, with their shares of the enthalpies' mean size, were 0.17 eV (5%) for 19 sublimations of halides, 0.10 eV (9%) for 13 gaseous dimers and adducts, 0.31 eV (33%) for 9 gas reactions that each exchange two to four F for Cl (half of it from InF₃ alone) and 0.33 eV (35%) for 4 reactions that form gaseous acetylacetonates. In the first two groups its values mostly lie above the enthalpies. On r²SCAN+rVV10's structures the four shares were 4, 8, 50 and 52% in HSE06-D3(BJ); 11, 10, 39 and 46% in rev-vdW-DF2; 43, 42, 41 and 53% in RPBE; 4, 5, 35 and 24% in ωB97M-V.", "Energies are electronic ones, extrapolated to no smearing, with no zero-point, thermal or entropy terms and no spin–orbit coupling. They hold for this slab and coverage, and the slab's size wasn't varied for this case.", "Products in which the halogen has also taken the site of one of the surface's O weren't sought, so the series leave out the few that turned up. "], "doubts": ["The face's indices are those of the setting Pbnm. The slab is one sheet, which is too thin for a step that removes Mo.", "Some of these results are doubtful; see the notes after them."], "reacting_bonds": {"site_and_mechanism": "S goes to a terminal O that isn't bonded to that Mo atom", "bonds_to_form": ["Br75–Mo55", "S73–O66"], "bonds_to_break": ["S73–Br75"]}, "outcome": "One saddle was found on the path.", "values": [{"quantity": "barrier", "definition": "The energy of the saddle less that of the adsorbed complex. The path itself starts 1.36 eV above the latter, and no barrier between those two was calculated.", "eV": {"r²SCAN+rVV10": 1.63, "HSE06-D3(BJ)": 1.65, "rev-vdW-DF2": 1.61, "RPBE": 2.16}, "agreement": "The slab's 3 methods with dispersion span 0.04 eV, or 2% of r²SCAN+rVV10's value.", "zero_point_term_to_add_eV": {"r²SCAN+rVV10": -0.01}}, {"quantity": "saddle's energy from the gas", "definition": "The energy of the saddle less that of the reactants apart. It's negative where the saddle lies below the gas's level.", "eV": {"r²SCAN+rVV10": 1.21, "HSE06-D3(BJ)": 1.2, "rev-vdW-DF2": 1.31, "RPBE": 2.51}, "agreement": "The slab's 3 methods with dispersion agree on the sign, and span 0.11 eV, or 9% of r²SCAN+rVV10's value. RPBE, without dispersion, has the same sign as r²SCAN+rVV10.", "zero_point_term_to_add_eV": {"r²SCAN+rVV10": 0.01}}, {"quantity": "reverse barrier", "definition": "The energy of the saddle less that of the path's end.", "eV": {"r²SCAN+rVV10": 0.21, "HSE06-D3(BJ)": 0.44, "rev-vdW-DF2": 0.12, "RPBE": 0.38}, "agreement": "The slab's 3 methods with dispersion span 0.32 eV, or 152% of r²SCAN+rVV10's value.", "zero_point_term_to_add_eV": {"r²SCAN+rVV10": -0.03}}, {"quantity": "largest rise", "definition": "Each method's own largest rise from one state to a later one, between the reactants and the products, among the states that it calculated. In r²SCAN+rVV10 it's from the adsorbed complex to the saddle.", "eV": {"r²SCAN+rVV10": 1.63, "HSE06-D3(BJ)": 1.65, "rev-vdW-DF2": 1.61, "RPBE": 2.51}, "agreement": "The slab's 3 methods with dispersion span 0.04 eV, or 2% of r²SCAN+rVV10's value.", "zero_point_term_to_add_eV": {"r²SCAN+rVV10": -0.01}}, {"quantity": "adsorption energy", "definition": "The energy of the adsorbed complex less that of the reactants apart. It's negative where the gas binds, before it reacts. Only places near the reacting sites were searched.", "eV": {"r²SCAN+rVV10": -0.42, "HSE06-D3(BJ)": -0.45, "rev-vdW-DF2": -0.3, "RPBE": 0.35}, "agreement": "The slab's 3 methods with dispersion agree on the sign, and span 0.15 eV, or 36% of r²SCAN+rVV10's value. RPBE, without dispersion, has the opposite sign to r²SCAN+rVV10.", "zero_point_term_to_add_eV": {"r²SCAN+rVV10": 0.02}}, {"quantity": "reaction energy", "definition": "The energy of the path's end less that of the reactants apart. It's negative where the step releases energy. The product is the minimum in which this path ends, and may not be the lowest.", "eV": {"r²SCAN+rVV10": 1.01, "HSE06-D3(BJ)": 0.76, "rev-vdW-DF2": 1.18, "RPBE": 2.13}, "agreement": "The slab's 3 methods with dispersion agree on the sign, and span 0.42 eV, or 42% of r²SCAN+rVV10's value. RPBE, without dispersion, has the same sign as r²SCAN+rVV10.", "zero_point_term_to_add_eV": {"r²SCAN+rVV10": 0.03}}, {"quantity": "reaction energy to the lowest product found", "definition": "The same equation's energy, to the lowest product of a separate search over sites and conformers, which a learned potential proposed and DFT relaxed. No path to that product was calculated. This case's series take this value. Its route or site: S goes to a terminal O that isn't bonded to that Mo atom. In it Mo55 is bonded to O64, O46, O43, O37, O48 and O28; O67 is bonded to S73 and Mo58; S73 is bonded to O74, O67 and Br75; Br76 is bonded to Mo58. In that product the ligand is mainly on another metal atom than the reacting one.", "eV": {"r²SCAN+rVV10": 0.64, "HSE06-D3(BJ)": 0.61, "rev-vdW-DF2": 0.81, "RPBE": 1.91}, "agreement": "The slab's 3 methods with dispersion agree on the sign, and span 0.20 eV, or 31% of r²SCAN+rVV10's value. RPBE, without dispersion, has the same sign as r²SCAN+rVV10."}], "rate_constants": {"about": "log₁₀ of rates in s⁻¹ over one saddle at one site, by harmonic transition-state theory. Each takes its method's energies, and r²SCAN+rVV10's quantum vibrations of the atoms that the zero-point terms cover, with those under 50 cm⁻¹ raised to that. The spread is that of the methods with dispersion. It isn't the whole error, since tunnelling, other paths, anharmonic motion and the other atoms' entropy are left out. None is given where a barrier is too low for the theory, or from a molecule that the method binds by under 3kT. They haven't been checked against measurements, and aren't rates of growth or etching.", "tables": [{"of": "From the gas over the saddle. It's for a free site and an ideal gas at 1 Torr, and holds while adsorbed molecules mostly desorb again. None is given where they would mostly fill the site.", "rates": [{"celsius": 150, "log10_per_second": {"r²SCAN+rVV10": -15.5, "HSE06-D3(BJ)": -15.3, "rev-vdW-DF2": -16.6, "RPBE": -30.9}, "spread_in_decades": 1.3}, {"celsius": 250, "log10_per_second": {"r²SCAN+rVV10": -12.5, "HSE06-D3(BJ)": -12.4, "rev-vdW-DF2": -13.4, "RPBE": -25.0}, "spread_in_decades": 1.0}, {"celsius": 350, "log10_per_second": {"r²SCAN+rVV10": -10.5, "HSE06-D3(BJ)": -10.4, "rev-vdW-DF2": -11.3, "RPBE": -21.0}, "spread_in_decades": 0.9}]}, {"of": "From the adsorbed complex over the saddle. The molecule can desorb instead, so this doesn't rank gases by how readily they react.", "rates": [{"celsius": 150, "log10_per_second": {"r²SCAN+rVV10": -7.3, "HSE06-D3(BJ)": -7.5, "rev-vdW-DF2": -7.0, "RPBE": null}, "spread_in_decades": 0.5}, {"celsius": 250, "log10_per_second": {"r²SCAN+rVV10": -3.6, "HSE06-D3(BJ)": -3.8, "rev-vdW-DF2": -3.4, "RPBE": null}, "spread_in_decades": 0.4}, {"celsius": 350, "log10_per_second": {"r²SCAN+rVV10": -1.1, "HSE06-D3(BJ)": -1.3, "rev-vdW-DF2": -0.9, "RPBE": null}, "spread_in_decades": 0.4}]}, {"of": "Backwards from the path's end over the saddle.", "rates": [{"celsius": 150, "log10_per_second": {"r²SCAN+rVV10": 10.0, "HSE06-D3(BJ)": 7.2, "rev-vdW-DF2": 11.0, "RPBE": 7.8}, "spread_in_decades": 3.8}, {"celsius": 250, "log10_per_second": {"r²SCAN+rVV10": 10.4, "HSE06-D3(BJ)": 8.1, "rev-vdW-DF2": 11.2, "RPBE": 8.7}, "spread_in_decades": 3.1}, {"celsius": 350, "log10_per_second": {"r²SCAN+rVV10": 10.7, "HSE06-D3(BJ)": 8.8, "rev-vdW-DF2": 11.4, "RPBE": 9.3}, "spread_in_decades": 2.6}]}]}, "notes": ["The bond S73–O66 is already made at the path's start, so the reagent is chemically bound there. A rough scan in DFT found no higher saddle on the way into that adduct.", "HSE06-D3(BJ)'s values are less sure, since the program warned of the surface before the step, the saddle, the path's end and the adsorbed complex (dispersion reference change).", "D3's coefficients for Mo switch near these structures, by a step of about 0.16 eV for each such atom, so HSE06-D3(BJ)'s values, and any that build on them, are less sure."], "states": {"about": "All of these are r²SCAN+rVV10's, unless a key names another method. An atom's number is its place in the cell, and a bonded neighbour is any atom within about 1.3 times the sum of the covalent radii, which at a saddle can be a mere contact. Energies count from the surface before the step, with any arriving gas far away. An imaginary wavenumber is from DFT's curvature along a direction that the optimiser's model gave, so its size is a lower limit. A slab's gap and edges are those of the whole thin slab at its k-points, surface states and underside included, so they aren't the material's own. Where a molecule has no bound empty level, its LUMO is a state of its box. The dipole is the whole cell's, and is positive where its positive end is on top.", "in_order": [{"state": "the surface before the step", "is": "a minimum", "bonded_neighbours_Å": {"Mo55": "O64 1.67, O46 1.75, O37 1.93, O43 1.94, O48 2.18, O28 2.40", "O66": "Mo57 1.67"}, "bader_charges_e": {"Mo55": 2.8, "O66": -0.71}, "gap_eV": {"r²SCAN+rVV10": 2.68, "HSE06-D3(BJ)": 3.66}, "band_edges_from_the_vacuum_eV": {"r²SCAN+rVV10": {"highest_filled": -9.24, "lowest_empty": -6.57}, "HSE06-D3(BJ)": {"highest_filled": -9.99, "lowest_empty": -6.33}}, "dipole_e_Å": 0.03}, {"state": "the arriving gas", "is": "a molecule of SOBr₂", "lengths_Å": {"S73–Br75": 2.27}, "bonded_neighbours_Å": {"S73": "O74 1.44, Br75 2.27, Br76 2.27", "Br75": "S73 2.27"}, "bader_charges_e": {"S73": 1.52, "Br75": -0.16}, "homo_lumo_gap_eV": {"r²SCAN+rVV10": 3.63, "HSE06-D3(BJ)": 4.46}}, {"state": "the adsorbed complex", "is": "a minimum off the path, the lowest that was found with the gas whole, which may lie at another site", "energy_eV": -0.42, "lengths_Å": {"S73–Br75": 2.26, "O74–Mo60": 3.51, "Br76–O67": 3.31}, "bonded_neighbours_Å": {"Mo60": "O69 1.67, O51 1.75, O39 1.93, O42 1.94, O50 2.19, O33 2.39", "O67": "Mo58 1.66", "S73": "O74 1.45, Br75 2.26, Br76 2.27", "O74": "S73 1.45", "Br75": "S73 2.26", "Br76": "S73 2.27"}, "bader_charges_e": {"Mo60": 2.8, "O67": -0.71, "S73": 1.51, "O74": -1.22, "Br75": -0.13, "Br76": -0.13, "sum over the atoms from the gas": 0.03}, "gap_eV": {"r²SCAN+rVV10": 1.45, "HSE06-D3(BJ)": 2.19}, "dipole_e_Å": 0.31}, {"state": "the path's start", "is": "a minimum", "energy_eV": 0.95, "lengths_Å": {"Br75–Mo55": 4.14, "S73–O66": 1.82, "S73–Br75": 2.47}}, {"state": "the saddle", "is": "a saddle", "energy_eV": 1.21, "lengths_Å": {"Br75–Mo55": 3.15, "S73–O66": 1.76, "S73–Br75": 2.75}, "angles_deg": {"S73–Br75–Mo55": 98, "Br75–S73–O66": 80}, "imaginary_wavenumber_per_cm": 67, "bonded_neighbours_Å": {"Mo55": "O64 1.66, O46 1.75, O37 1.93, O43 2.05, O48 2.29, Br75 3.15", "O66": "S73 1.76, Mo57 1.80", "S73": "O74 1.44, O66 1.76, Br76 2.35, Br75 2.75", "Br75": "S73 2.75, Mo55 3.15"}, "bader_charges_e": {"Mo55": 2.71, "O66": -0.93, "S73": 1.9, "Br75": -0.39, "sum over the atoms from the gas": 0.07}, "gap_eV": {"r²SCAN+rVV10": 0.69, "HSE06-D3(BJ)": 1.25}, "dipole_e_Å": 0.02}, {"state": "the path's end", "is": "a minimum", "energy_eV": 1.01, "lengths_Å": {"Br75–Mo55": 2.44, "S73–O66": 1.64, "S73–Br75": 3.43}, "bonded_neighbours_Å": {"Mo55": "O64 1.66, O46 1.73, O37 1.88, Br75 2.44", "O66": "S73 1.64, Mo57 1.88", "S73": "O74 1.44, O66 1.64, Br76 2.28", "Br75": "Mo55 2.44"}, "bader_charges_e": {"Mo55": 2.57, "O66": -1.11, "S73": 2.04, "Br75": -0.37, "sum over the atoms from the gas": 0.28}, "gap_eV": {"r²SCAN+rVV10": 1.69, "HSE06-D3(BJ)": 2.48}, "dipole_e_Å": 0.39, "other_bonds_since_the_reactants": "O28–Mo55, O43–Mo55 and O48–Mo55 parted"}]}, "structures": {"about": "Positions in Å of the reacting groups and the atoms that hold them, with the vacuum along +z. The minima and saddles are r²SCAN+rVV10's. The slab is periodic in its plane, so two bonded atoms may be printed a cell apart.", "the path's start": "O28 0.91 -0.03 8.19; O37 2.75 -0.01 10.02; O43 -0.91 -0.02 10.10; O46 0.91 2.05 10.21; O48 0.94 -1.93 10.47; Mo55 0.93 0.34 10.57; Mo57 0.90 -3.66 10.49; O64 1.03 0.32 12.23; O66 0.77 -3.96 12.24; S73 1.41 -3.14 13.72; O74 2.37 -2.18 13.23; Br75 -0.70 -1.86 13.67; Br76 2.76 -5.29 13.79", "the saddle": "O28 0.91 -0.04 8.15; O37 2.75 -0.03 10.03; O43 -0.92 0.02 10.15; O46 0.84 1.97 10.18; O48 0.97 -1.93 10.45; Mo55 1.01 0.33 10.77; Mo57 0.93 -3.66 10.47; O64 1.53 0.70 12.31; O66 0.88 -3.89 12.25; S73 1.56 -3.04 13.63; O74 2.61 -2.20 13.11; Br75 -0.48 -1.32 13.00; Br76 2.62 -5.05 14.22", "the path's end": "O28 0.93 -0.04 8.05; O37 2.81 -0.05 10.16; O43 -0.98 -0.02 9.98; O46 0.75 1.99 10.42; O48 0.97 -1.92 10.53; Mo55 1.45 0.65 11.26; Mo57 0.92 -3.60 10.44; O64 2.42 1.44 12.36; O66 0.86 -3.94 12.29; S73 1.62 -3.32 13.61; O74 2.62 -2.39 13.13; Br75 0.04 -0.34 12.98; Br76 2.65 -5.28 14.14"}, "notes_on_the_results": {"doubts": ["The path's start lies 1.36 eV above the adsorbed complex. No path up to it was converged, so a higher saddle may lie there.", "The program warned of the lowest product in HSE06-D3(BJ) (dispersion reference change).", "The highest saddle lies 0.8 eV above the top of the potential's best path. Either the potential is that far off here, or DFT has lost a lower route."]}, "run_times": ["search for a molecule's low forms with the learned potential OrbMol-v2 (4 atoms): 17 s on 8 vCPUs (AMD EPYC).", "search for the step's paths with the learned potential PET-MAD and D3(BJ) (76 atoms): 11,123 s on 16 vCPUs (AMD EPYC).", "r²SCAN+rVV10 relaxation, with the learned potential PET-MAD choosing the steps, 11 runs (72 to 76 atoms): 51 to 239 s each on 16 vCPUs (AMD EPYC, Intel Xeon).", "r²SCAN+rVV10 single point, with a search for lower electronic states, 14 runs (72 to 76 atoms): 45 to 150 s each on 16 vCPUs (AMD EPYC, AMD EPYC 9755, Intel Xeon, Intel Xeon 6975P-C).", "r²SCAN+rVV10 relaxation of a molecule in the DFT code, with the learned potential PET-MAD choosing the steps (4 atoms): 22 s on 8 vCPUs (Intel Xeon).", "r²SCAN+rVV10 single point of a molecule in the DFT code, with a search for lower electronic states (4 atoms): 30 s on 8 vCPUs (AMD EPYC 9755).", "r²SCAN+rVV10 search for saddles and their ends in the DFT code, with the learned potential PET-MAD choosing the steps, 2 runs (76 atoms): 179 to 1,776 s each on 16 vCPUs (AMD EPYC 9755, Intel Xeon).", "search for the lowest product with the learned potential PET-MAD and D3(BJ) (76 atoms): 373 s on 16 vCPUs (AMD EPYC).", "rev-vdW-DF2 single point, with a search for lower electronic states, 2 runs (72 to 76 atoms): 44 to 51 s each on 16 vCPUs (AMD EPYC, AMD EPYC 9755).", "RPBE single point, with a search for lower electronic states, 2 runs (72 to 76 atoms): 22 to 32 s each on 16 vCPUs (AMD EPYC, AMD EPYC 9755).", "HSE06-D3(BJ) single point, with a search for lower electronic states (76 atoms): 15 s on one H100.", "rev-vdW-DF2 single point of a molecule in the DFT code, with a search for lower electronic states (4 atoms): 13 s on 8 vCPUs (AMD EPYC).", "RPBE single point of a molecule in the DFT code, with a search for lower electronic states (4 atoms): 9 s on 8 vCPUs (AMD EPYC).", "HSE06-D3(BJ) single point of a molecule in the DFT code, with a search for lower electronic states (4 atoms): 25 s on 8 vCPUs (Intel Xeon).", "HSE06-D3(BJ) single point, with a search for lower electronic states (72 atoms): 12 s on one H200.", "rev-vdW-DF2 single points on 3 structures in the DFT code, with a search for lower electronic states (76 atoms): 150 s on 16 vCPUs (AMD EPYC 9755).", "RPBE single points on 3 structures in the DFT code, with a search for lower electronic states (76 atoms): 80 s on 16 vCPUs (AMD EPYC).", "HSE06-D3(BJ) single points on 3 structures in the DFT code, with a search for lower electronic states (76 atoms): 58 s on one H100.", "r²SCAN+rVV10 force constants by finite differences in the DFT code, 4 runs (72 to 76 atoms): 347 to 709 s each on 16 vCPUs (AMD EPYC, Intel Xeon).", "r²SCAN+rVV10 force constants by finite differences in the DFT code (4 atoms): 52 s on 8 vCPUs (AMD EPYC)."]}